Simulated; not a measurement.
{"formula": "Cu3Fe4V6O24", "space_group": "P-1", "property": "a calculation that gave no result", "of": {"calculation": "magnetocrystalline anisotropy", "settings": {"functional": "r2SCAN", "self-consistent": false}}, "method": {"name": "magnetocrystalline anisotropy, for the crystal as relaxed in r²SCAN+U (U = 3 eV on Cu, 2.5 eV on Fe and 1 eV on V)", "program": "dft"}, "notes": ["The remaining notes are on the crystal's structure and ground state.", "In our tests on ten oxides and oxychlorides of divalent Cu, the gap in r²SCAN with a U missed measured ones by 0.4 eV on average, and was from 1.0 too narrow to 0.4 too wide.", "r²SCAN+U can choose the wrong magnetic order, or give one to a crystal that really has none.", "Where Cu is beyond divalent, the gap and the moments can be false: r²SCAN with a U gave both to LaCuO₃, whose films are paramagnetic metals (Wang et al., arXiv:2504.07369, 2025)."], "structure": {"cell": {"a": 6.575, "b": 8.037, "c": 9.766, "alpha": 106.22, "beta": 103.91, "gamma": 102.19}, "sites": [["Cu", "1a", 0, 0, 0], ["Cu", "2i", 0.2766, 0.7916, 0.2886], ["Fe", "2i", 0.0432, 0.7061, 0.5108], ["Fe", "2i", 0.3797, 0.4477, 0.1094], ["V", "2i", 0.1083, 0.6037, 0.8364], ["V", "2i", 0.2213, 0.1548, 0.7709], ["V", "2i", 0.4097, 0.2309, 0.377], ["O", "2i", 0.0044, 0.2126, 0.6693], ["O", "2i", 0.0754, 0.5579, 0.6459], ["O", "2i", 0.1252, 0.5209, 0.149], ["O", "2i", 0.1293, 0.8183, 0.92], ["O", "2i", 0.1835, 0.9385, 0.6853], ["O", "2i", 0.2088, 0.1915, 0.955], ["O", "2i", 0.2355, 0.2796, 0.4731], ["O", "2i", 0.2996, 0.0153, 0.2532], ["O", "2i", 0.3312, 0.5379, 0.9246], ["O", "2i", 0.3413, 0.7373, 0.49], ["O", "2i", 0.44, 0.3671, 0.2724], ["O", "2i", 0.4757, 0.2694, 0.7699]], "relaxed_in": "r²SCAN+U (U = 3 eV on Cu, 2.5 eV on Fe and 1 eV on V)", "starting_structure": "a measured one from the Crystallography Open Database"}, "ground_state": {"method": "r²SCAN+U", "program": "dft", "energy_above_hull_meV_per_atom": 0, "magnetic_order": "antiferromagnetic"}, "notes_on_the_results": {"notes": ["The anisotropy is not settled, since the spins' response to spin–orbit coupling comes out unstable. An unstable response may be the method's fault, or the calculated collinear order may be no minimum."]}, "run_times": {"this_calculation": ["r²SCAN single point with force-theorem magnetic anisotropy, stopped by an error, 2 runs (74 atoms, 18 k-points, spin-polarised): 7.0 to 8.9 min each on 16 vCPUs.", "r²SCAN single point with force-theorem magnetic anisotropy, stopped by an error (74 atoms, 18 k-points, spin-polarised): 5.3 min on 32 vCPUs (AMD EPYC).", "Together these used 7.1 vCPU-hours."]}}